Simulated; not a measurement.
{"formula": "P2Se", "space_group": "Pm", "property": "orbital make-up of the electronic states", "method": {"name": "r²SCAN+rVV10, with Löwdin's projections of the states", "program": "our DFT code", "known_error": "In our tests on 61 crystals, our DFT code and VASP agreed within 0.05 eV on a centre and 1 point on a share nine times in ten, but another choice of orbitals often changes a share by 10 to 60% of itself, and typically moves a centre by 0.1 eV, or by 0.3 for an early metal's d and 0.7 for a metal's p."}, "notes": ["Our DFT code projects the states on free atoms' orbitals, made orthogonal by Löwdin's method, and our own script averages over energy, so counts and shares are approximate.", "A shell's centre is the mean energy of the middle 80% of its filled states, over all its element's atoms, and its marks are the means around their 10% and 90% points. Its count includes its share of the bonds, so a formally empty shell has one too.", "Energies are from the valence-band top, and states are counted down to −17 eV. A shell may have gaps between its marks, so its centre is a mean and needn't be a level. Weight in a distant band can pull a mark far out, and the centre too.", "The shares of the highest filled and the lowest empty state are means over any states that are degenerate with them. Those within 0.3 eV can differ, since a flatter band nearby can outweigh that state.", "The rest of the states lies in shells that aren't named, such as most elements' outer s, or in no orbital, as between the atoms.", "These states are calculated without spin–orbit coupling, which would split Se 4p."], "caution": "The crystal's structure or ground state is in some doubt; see the notes after the results.", "values": {"filled_shells": {"P 3p": {"electrons_per_atom": 3.2, "centre_eV": null, "lower_mark_eV": null, "upper_mark_eV": -1.2}, "Se 4p": {"electrons_per_atom": 4.2, "centre_eV": -3.5, "lower_mark_eV": -7.9, "upper_mark_eV": -1.0}}, "shares_within_0.3_eV_of_the_valence_band_top_percent": {"P 3p": 46, "Se 4p": 45, "the rest": 9}, "shares_within_0.3_eV_of_the_conduction_band_bottom_percent": {"P 3p": 51, "Se 4p": 35, "the rest": 14}, "shares_of_the_highest_filled_state_percent": {"Se 4p": 48, "P 3p": 44, "the rest": 7}, "shares_of_the_lowest_empty_state_percent": {"P 3p": 53, "Se 4p": 33, "the rest": 14}}, "structure": {"cell": {"a": 5.523, "b": 3.323, "c": 8.045, "beta": 98.39}, "sites": [["P", "1a", 0, 0, 0], ["P", "1a", 0.2822, 0, 0.8255], ["P", "1b", 0.1106, 0.5, 0.1788], ["P", "1b", 0.5217, 0.5, 0.207], ["Se", "1a", 0.579, 0, 0.4062], ["Se", "1b", 0.0982, 0.5, 0.6541]], "relaxed_in": "r²SCAN+rVV10", "starting_structure": "a calculated one from the Alexandria database"}, "ground_state": {"method": "r²SCAN+rVV10", "program": "our DFT code", "energy_above_hull_meV_per_atom": 69, "magnetic_order": "none"}, "notes_on_the_results": {"notes": ["Part of P 3p lies far down, among the s bands, which pull its lower mark down to −11.1 eV, and can pull its centre too, which comes out at −4.44 eV, so neither is given as a value.", "The remaining notes are on the crystal's structure and ground state.", "At its size, the gap in r²SCAN+rVV10 is typically 20 to 40% too narrow, by our tests, and can be under half the real one."]}, "run_times": {"this_property": ["Our DFT code, r²SCAN+rVV10 single point with density of states (6 atoms, 216 k-points, 1,190-point k-mesh for the density of states): 12 s on 16 vCPUs (AMD EPYC)."]}}